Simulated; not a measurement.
{"material": "amorphous SiO₂/largely crystalline HfO₂ with an oxide layer of 75% Nb and 25% B", "family": "dipole layers between amorphous silica and largely crystalline hafnia", "design": {"dopant": "Nb", "codopant": "B", "share": 25}, "added_cations_1e14_per_cm2": {"B": 1.81, "Nb": 5.44}, "method": "Learned potentials made this structure. NEP89 quenched the two films, and PET-MAD relaxed them, and then, with every mass set to 25 u, melted the middle of the stack at 5000 K, held it at 3200 K for 4.5 ps, cooled it to 1400 K in 9 ps and then to 100 K, and relaxed it. r²SCAN at 500 eV (PAW, Γ point, dipole correction) then relaxed it for up to 12 steps, towards 0.12 eV/Å. Atoms tagged 0 stayed where the potentials put them, and those tagged 2 moved as one body. The undoped stacks' and crystalline oxides' values were calculated beforehand in the DFT code, with the same PAW files. A threshold shift is the vacuum step of a blank, which is the same stack with a layer of HfO₂, less this stack's.", "check_against_measurements": "This method missed its check: for six elements, differences between mean shifts were 0.32 V off, where 0.25 was allowed and predicting no change gives 0.44. That supports a large change's direction, and not its size. The other quantities are unchecked. No measured shift was compared for B. No measured shift was compared for Nb.", "limits": "There is no silicon channel, gate metal or fixed charge, and the layer was put at the interface by hand. The potentials have no explicit long-range electrostatics. PET-MAD's energies favour large dipoles more than r²SCAN's do, so it probably exaggerates differences between layers. The slab's free faces can set its gap. The melt's height is fixed by an assumed volume for each oxide, which the added thickness mostly repeats.", "note": "This is one small glass. Its step scatters from glass to glass by 0.6 to 1.2 V, depending on the layer, so only the mean of many is a prediction. A state's shares are as the DFT code divides it among the atoms, and another division would give other shares.", "zero_of_the_shifts": "The blank only adds HfO₂ to HfO₂, which should shift nothing, yet its vacuum step lies 0.26 ± 0.05 V from that of the stack with no layer, for an unknown cause. So the zero of these shifts is unsure by about that much, and those from the blank were mostly more negative than the measured ones. This layer's mean shift is negative from the blank and positive from the stack with no layer, so the calculation doesn't show which way it moves a threshold.", "threshold_shift_of_all_cells_V": {"mean": -0.247, "standard_error": 0.063, "cells": 122, "mean_from_the_stack_with_no_layer": 0.011}, "r2SCAN": {"vacuum_step_hafnia_less_silica_eV": -1.417, "slab_gap_eV": 3.119, "highest_filled_state_shares": {"O": 0.95, "Si": 0.0, "Hf": 0.05, "Nb": 0.0, "B": 0.0}, "lowest_empty_state_shares": {"O": 0.31, "Si": 0.01, "Hf": 0.02, "Nb": 0.66, "B": 0.0}, "threshold_shift_V": 0.401, "largest_force_left_eV_per_angstrom": 0.08, "dopants": {"B": {"effective_coordination_number": 2.98, "oxygen_bond_angstrom": 1.37, "share_of_its_oxygens_on_Si": 0.17, "share_of_its_oxygens_on_Hf": 0.67}, "Nb": {"effective_coordination_number": 4.66, "oxygen_bond_angstrom": 1.927, "share_of_its_oxygens_on_Si": 0.14, "share_of_its_oxygens_on_Hf": 0.71}}, "Si_O_Si_bridges": 45, "oxygens_on_one_Si": 6, "O_O_bonds": 0}, "structure_from_the_learned_potentials": {"cell_angstrom": [10.5, 10.5, 30.0], "elements": "O Si O O O Si Si Si Si O O Si O O O O Si O O O O O O Si O Si O O O O O Si O O O O Si O O Si O O Si O Si Si O O O Si Si Si Si O Si Si O Si O O O Si Si O O O O O O O O O O Hf O O O Hf Hf Hf O O O Hf O O O O Hf Hf Hf Hf O Hf Hf O O O O O Hf Hf O O O Hf Hf Hf O O O O O O O Hf O O O O O O O Hf O O Hf Hf Hf O O Hf O O O O Hf O O O O O O Hf O O Nb O O O O O O O O O Nb Nb Nb O O Nb O B B O O Nb O O", "tags": "10011101111111000001100011010111011110101011100001010001110100000111000122221112212121111111212211222121222122221112111221121212211122112211221211111111111111111111111111", "positions_angstrom": [[3.799, 1.409, 12.081], [4.524, 10.298, 6.12], [1.972, 4.996, 6.666], [3.125, 0.153, 9.834], [4.756, 2.661, 10.088], [5.21, 1.953, 11.48], [3.104, 3.962, 7.236], [9.351, 5.999, 12.303], [5.303, 8.638, 11.8], [0.834, 8.41, 10.724], [0.351, 5.436, 12.588], [0.74, 9.383, 12.04], [2.237, 2.639, 10.397], [7.755, 2.628, 10.243], [4.598, 0.019, 7.758], [3.506, 0.895, 5.457], [0.924, 6.164, 7.131], [7.426, 4.479, 6.513], [9.435, 8.549, 8.83], [1.85, 3.395, 13.758], [6.933, 8.636, 12.136], [1.912, 10.171, 7.062], [0.801, 6.593, 8.7], [9.848, 1.529, 6.464], [8.823, 7.195, 13.283], [6.752, 4.478, 12.409], [3.828, 8.836, 5.896], [8.511, 1.311, 12.436], [4.62, 3.964, 6.569], [6.066, 2.984, 12.396], [3.741, 4.726, 11.269], [10.378, 7.511, 9.734], [3.237, 8.404, 8.414], [5.588, 5.3, 13.202], [4.277, 7.476, 14.87], [4.617, 7.161, 11.753], [2.576, 1.13, 10.988], [7.57, 10.186, 7.713], [8.336, 4.774, 12.705], [2.565, 8.672, 6.94], [9.666, 9.428, 12.469], [9.697, 3.078, 6.871], [7.827, 1.205, 10.988], [4.466, 9.364, 13.011], [4.212, 5.767, 12.414], [2.15, 1.126, 6.34], [9.974, 0.565, 7.777], [9.91, 5.659, 6.747], [6.497, 2.114, 7.1], [3.478, 3.689, 10.076], [7.138, 0.727, 6.53], [8.3, 8.717, 13.048], [8.919, 4.444, 7.219], [8.658, 4.427, 8.838], [4.135, 9.626, 9.043], [7.344, 4.086, 9.697], [5.132, 9.089, 10.208], [1.489, 5.001, 13.634], [6.092, 4.233, 8.715], [1.304, 0.384, 11.682], [2.488, 2.455, 7.236], [8.942, 10.105, 8.596], [6.124, 3.7, 7.172], [1.508, 7.546, 6.457], [8.492, 1.073, 5.685], [6.796, 5.027, 10.875], [8.658, 0.182, 10.073], [9.456, 6.586, 10.757], [3.309, 4.565, 8.701], [6.03, 0.002, 5.584], [0.724, 1.404, 5.607], [6.265, 0.758, 11.183], [3.632, 2.798, 22.725], [5.382, 3.914, 23.006], [0.136, 5.324, 22.525], [5.376, 5.285, 24.475], [1.787, 6.448, 19.795], [7.244, 0.123, 20.263], [6.906, 5.908, 20.564], [7.135, 1.331, 24.116], [7.133, 0.075, 22.534], [2.682, 1.511, 17.114], [1.881, 0.035, 24.488], [6.315, 3.109, 15.956], [7.13, 8.049, 22.717], [5.124, 6.899, 20.55], [1.531, 1.185, 19.945], [1.863, 9.31, 20.941], [1.841, 7.649, 18.025], [2.109, 2.854, 18.735], [0.259, 5.153, 20.368], [6.891, 9.628, 16.317], [3.621, 5.325, 22.525], [8.531, 2.902, 19.268], [8.886, 3.913, 23.009], [8.879, 5.288, 24.476], [6.287, 10.164, 18.378], [1.993, 4.054, 20.881], [8.888, 0.036, 24.486], [5.383, 0.036, 24.489], [5.38, 9.166, 23.016], [3.637, 5.378, 20.306], [3.629, 0.074, 22.532], [5.553, 5.02, 16.234], [0.135, 2.798, 22.727], [3.626, 6.576, 24.11], [1.883, 3.916, 23.013], [0.109, 10.239, 20.252], [0.134, 0.076, 22.528], [0.129, 8.05, 22.72], [5.386, 2.478, 24.536], [1.875, 7.729, 24.54], [8.937, 4.02, 20.897], [7.232, 4.758, 18.971], [5.51, 2.148, 17.484], [3.634, 1.329, 24.116], [10.129, 1.549, 14.912], [5.365, 9.664, 20.779], [5.843, 7.868, 16.996], [1.885, 2.478, 24.543], [5.38, 7.726, 24.538], [7.223, 7.638, 19.36], [5.408, 4.448, 20.922], [7.128, 6.579, 24.105], [8.2, 6.089, 17.241], [7.125, 5.324, 22.521], [3.328, 0.124, 20.484], [8.881, 9.166, 23.012], [0.135, 1.327, 24.116], [4.825, 10.188, 16.07], [9.192, 0.993, 19.38], [5.341, 8.305, 19.061], [7.137, 2.799, 22.722], [8.876, 7.728, 24.537], [3.615, 9.592, 18.727], [3.467, 4.23, 18.746], [1.878, 9.166, 23.013], [3.628, 8.049, 22.726], [2.584, 5.965, 16.68], [7.987, 3.633, 17.198], [1.879, 5.286, 24.487], [8.884, 2.479, 24.543], [8.821, 9.458, 20.914], [0.129, 6.58, 24.11], [1.806, 3.702, 16.565], [0.153, 3.663, 18.958], [8.498, 1.36, 14.358], [0.942, 5.388, 15.107], [0.283, 8.833, 18.805], [1.682, 8.815, 13.284], [0.186, 6.678, 17.542], [4.335, 2.749, 15.111], [9.273, 6.499, 19.999], [7.9, 9.6, 14.395], [6.988, 2.01, 20.111], [2.897, 5.777, 13.374], [4.38, 0.73, 17.627], [3.11, 9.163, 14.52], [4.537, 6.549, 16.428], [2.367, 8.661, 16.194], [8.482, 8.905, 17.254], [9.13, 7.474, 18.285], [7.61, 3.04, 14.46], [7.779, 4.914, 17.714], [1.723, 5.025, 16.164], [3.91, 7.007, 18.331], [2.618, 0.539, 14.594], [2.588, 2.317, 15.161], [7.304, 1.069, 15.959], [3.916, 1.644, 19.391]]}, "structure_after_r2SCAN": {"cell_angstrom": [10.5, 10.5, 30.0], "elements": "O Si O O O Si Si Si Si O O Si O O O O Si O O O O O O Si O Si O O O O O Si O O O O Si O O Si O O Si O Si Si O O O Si Si Si Si O Si Si O Si O O O Si Si O O O O O O O O O O Hf O O O Hf Hf Hf O O O Hf O O O O Hf Hf Hf Hf O Hf Hf O O O O O Hf Hf O O O Hf Hf Hf O O O O O O O Hf O O O O O O O Hf O O Hf Hf Hf O O Hf O O O O Hf O O O O O O Hf O O Nb O O O O O O O O O Nb Nb Nb O O Nb O B B O O Nb O O", "tags": "10011101111111000001100011010111011110101011100001010001110100000111000122221112212121111111212211222121222122221112111221121212211122112211221211111111111111111111111111", "positions_angstrom": [[3.821, 1.463, 12.087], [4.524, 10.298, 6.12], [1.972, 4.996, 6.666], [3.157, 0.155, 9.856], [4.789, 2.695, 10.112], [5.244, 2.0, 11.51], [3.104, 3.962, 7.236], [9.397, 6.067, 12.297], [5.41, 8.695, 11.724], [0.902, 8.444, 10.67], [0.391, 5.492, 12.572], [0.822, 9.421, 11.981], [2.269, 2.672, 10.389], [7.743, 2.647, 10.24], [4.598, 0.019, 7.758], [3.506, 0.895, 5.457], [0.924, 6.164, 7.131], [7.426, 4.479, 6.513], [9.435, 8.549, 8.83], [1.998, 3.539, 13.697], [7.036, 8.675, 12.065], [1.912, 10.171, 7.062], [0.801, 6.593, 8.7], [9.848, 1.529, 6.464], [8.893, 7.257, 13.296], [6.778, 4.543, 12.389], [3.828, 8.836, 5.896], [8.634, 1.369, 12.378], [4.62, 3.964, 6.569], [6.084, 3.054, 12.415], [3.767, 4.79, 11.248], [10.408, 7.541, 9.722], [3.237, 8.404, 8.414], [5.618, 5.384, 13.164], [4.45, 7.605, 14.755], [4.702, 7.23, 11.669], [2.614, 1.172, 10.98], [7.57, 10.186, 7.713], [8.357, 4.868, 12.659], [2.565, 8.672, 6.94], [9.755, 9.457, 12.409], [9.697, 3.078, 6.871], [7.86, 1.234, 10.984], [4.578, 9.45, 12.915], [4.259, 5.862, 12.356], [2.15, 1.126, 6.34], [9.974, 0.565, 7.777], [9.91, 5.659, 6.747], [6.497, 2.114, 7.1], [3.508, 3.721, 10.083], [7.138, 0.727, 6.53], [8.388, 8.771, 12.989], [8.919, 4.444, 7.219], [8.658, 4.427, 8.838], [4.135, 9.626, 9.043], [7.345, 4.102, 9.688], [5.22, 9.142, 10.141], [1.571, 5.123, 13.591], [6.092, 4.233, 8.715], [1.329, 0.437, 11.645], [2.488, 2.455, 7.236], [8.942, 10.105, 8.596], [6.124, 3.7, 7.172], [1.508, 7.546, 6.457], [8.492, 1.073, 5.685], [6.8, 5.061, 10.848], [8.648, 0.191, 10.062], [9.488, 6.648, 10.758], [3.309, 4.565, 8.701], [6.03, 0.002, 5.584], [0.724, 1.404, 5.607], [6.304, 0.797, 11.257], [3.865, 3.001, 22.56], [5.615, 4.117, 22.841], [0.368, 5.528, 22.359], [5.608, 5.488, 24.31], [2.025, 6.641, 19.706], [7.473, 0.321, 20.112], [7.165, 6.077, 20.4], [7.368, 1.534, 23.951], [7.366, 0.278, 22.369], [2.879, 1.644, 16.993], [2.114, 0.238, 24.323], [6.501, 3.269, 15.838], [7.362, 8.252, 22.552], [5.371, 7.074, 20.402], [1.744, 1.365, 19.793], [2.083, 9.5, 20.773], [2.028, 7.776, 17.927], [2.334, 3.027, 18.596], [0.481, 5.339, 20.197], [7.082, 9.751, 16.212], [3.853, 5.528, 22.36], [8.766, 3.083, 19.088], [9.119, 4.116, 22.844], [9.112, 5.491, 24.311], [6.485, 10.34, 18.239], [2.214, 4.236, 20.717], [9.12, 0.239, 24.321], [5.616, 0.239, 24.324], [5.613, 9.369, 22.851], [3.886, 5.549, 20.152], [3.862, 0.277, 22.367], [5.764, 5.176, 16.114], [0.368, 3.001, 22.562], [3.859, 6.779, 23.945], [2.116, 4.119, 22.848], [0.326, 10.42, 20.092], [0.367, 0.279, 22.363], [0.361, 8.253, 22.555], [5.619, 2.681, 24.371], [2.108, 7.932, 24.374], [9.156, 4.205, 20.73], [7.482, 4.934, 18.802], [5.74, 2.312, 17.374], [3.866, 1.532, 23.951], [10.315, 1.673, 14.837], [5.594, 9.846, 20.633], [6.031, 8.022, 16.872], [2.118, 2.681, 24.378], [5.613, 7.929, 24.373], [7.449, 7.812, 19.19], [5.65, 4.625, 20.749], [7.36, 6.782, 23.94], [8.424, 6.275, 17.075], [7.358, 5.527, 22.355], [3.541, 0.316, 20.331], [9.113, 9.369, 22.847], [0.367, 1.53, 23.951], [5.008, 10.349, 15.938], [9.41, 1.167, 19.211], [5.548, 8.472, 18.936], [7.369, 3.002, 22.557], [9.109, 7.931, 24.372], [3.847, 9.775, 18.588], [3.692, 4.404, 18.589], [2.111, 9.369, 22.848], [3.861, 8.252, 22.561], [2.79, 6.085, 16.553], [8.206, 3.81, 17.018], [2.112, 5.489, 24.322], [9.116, 2.682, 24.378], [9.05, 9.636, 20.75], [0.361, 6.783, 23.945], [1.996, 3.827, 16.46], [0.37, 3.842, 18.808], [8.68, 1.472, 14.291], [1.057, 5.519, 15.071], [0.482, 8.989, 18.648], [1.793, 8.882, 13.21], [0.398, 6.745, 17.526], [4.504, 2.846, 15.0], [9.459, 6.683, 19.9], [8.009, 9.687, 14.307], [7.229, 2.201, 19.953], [2.94, 5.953, 13.3], [4.61, 0.889, 17.491], [3.238, 9.275, 14.41], [4.723, 6.692, 16.314], [2.545, 8.762, 16.093], [8.707, 9.077, 17.126], [9.326, 7.645, 18.168], [7.78, 3.146, 14.345], [8.016, 5.092, 17.538], [1.897, 5.154, 16.081], [4.111, 7.17, 18.211], [2.746, 0.636, 14.514], [2.756, 2.428, 15.065], [7.503, 1.197, 15.872], [4.124, 1.831, 19.244]]}, "run_times": ["melt and quench of 2 cells with the learned potential PET-MAD, 64 runs (170 atoms): 2,084 to 5,626 s each on 4 vCPUs (AMD EPYC, Intel Xeon).", "r²SCAN relaxation, 126 runs (170 atoms): 123 to 1,141 s each on 16 vCPUs (AMD EPYC, Intel Xeon).", "HSE06 single point, 4 runs (170 atoms): 560 to 1,243 s each on 16 vCPUs (Intel Xeon)."]}